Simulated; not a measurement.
{"material": "amorphous SiO₂/largely crystalline HfO₂ with an oxide layer of 75% W and 25% Na", "family": "dipole layers between amorphous silica and largely crystalline hafnia", "design": {"dopant": "W", "codopant": "Na", "share": 25}, "added_cations_1e14_per_cm2": {"Na": 1.81, "W": 5.44}, "method": "Learned potentials made this structure. NEP89 quenched the two films, and PET-MAD relaxed them, and then, with every mass set to 25 u, melted the middle of the stack at 5000 K, held it at 3200 K for 4.5 ps, cooled it to 1400 K in 9 ps and then to 100 K, and relaxed it. r²SCAN at 500 eV (PAW, Γ point, dipole correction) then relaxed it for up to 12 steps, towards 0.12 eV/Å. Atoms tagged 0 stayed where the potentials put them, and those tagged 2 moved as one body. The undoped stacks' and crystalline oxides' values were calculated beforehand in the DFT code, with the same PAW files. A threshold shift is the vacuum step of a blank, which is the same stack with a layer of HfO₂, less this stack's.", "check_against_measurements": "This method missed its check: for six elements, differences between mean shifts were 0.32 V off, where 0.25 was allowed and predicting no change gives 0.44. That supports a large change's direction, and not its size. The other quantities are unchecked. No measured shift was compared for Na. No measured shift was compared for W.", "limits": "There is no silicon channel, gate metal or fixed charge, and the layer was put at the interface by hand. The potentials have no explicit long-range electrostatics. PET-MAD's energies favour large dipoles more than r²SCAN's do, so it probably exaggerates differences between layers. The slab's free faces can set its gap. The melt's height is fixed by an assumed volume for each oxide, which the added thickness mostly repeats.", "note": "This is one small glass. Its step scatters from glass to glass by 0.6 to 1.2 V, depending on the layer, so only the mean of many is a prediction. A state's shares are as the DFT code divides it among the atoms, and another division would give other shares.", "zero_of_the_shifts": "The blank only adds HfO₂ to HfO₂, which should shift nothing, yet its vacuum step lies 0.26 ± 0.05 V from that of the stack with no layer, for an unknown cause. So the zero of these shifts is unsure by about that much, and those from the blank were mostly more negative than the measured ones.", "threshold_shift_of_all_cells_V": {"mean": -0.614, "standard_error": 0.08, "cells": 126, "mean_from_the_stack_with_no_layer": -0.355}, "r2SCAN": {"vacuum_step_hafnia_less_silica_eV": 0.919, "slab_gap_eV": 2.584, "highest_filled_state_shares": {"Si": 0.0, "O": 0.95, "Hf": 0.04, "Na": 0.0, "W": 0.0}, "lowest_empty_state_shares": {"Si": 0.04, "O": 0.39, "Hf": 0.0, "Na": 0.0, "W": 0.58}, "threshold_shift_V": -1.315, "largest_force_left_eV_per_angstrom": 0.075, "dopants": {"Na": {"effective_coordination_number": 3.65, "oxygen_bond_angstrom": 2.311, "share_of_its_oxygens_on_Si": 0.5, "share_of_its_oxygens_on_Hf": 0.38}, "W": {"effective_coordination_number": 4.52, "oxygen_bond_angstrom": 1.833, "share_of_its_oxygens_on_Si": 0.19, "share_of_its_oxygens_on_Hf": 0.7}}, "Si_O_Si_bridges": 43, "oxygens_on_one_Si": 10, "O_O_bonds": 0}, "structure_from_the_learned_potentials": {"cell_angstrom": [10.5, 10.5, 31.0], "elements": "Si O O Si Si Si Si O O Si Si O Si O O O O O O Si O O Si O O O O Si O Si O Si O O O O O O Si O O O Si O Si O Si Si O Si O Si Si O O Si O O O O O O O Si O Si O O O O O O O O O O Hf O O O O O O Hf Hf O Hf Hf Hf Hf O Hf O O Hf Hf Hf O O O O O O Hf Hf O O O O O O O Hf O O Hf O O O O O Hf O Hf O O O O O O O Hf O Hf O Hf Hf O O O Hf O Hf Hf Na W O O W O Na O W O O W O O O O O O O O O W O O O O W", "tags": "111001111100101010001101100110101000101010111000011100101001101101110101111211211211111112111211211121221121112122111221211122121221121121112211111111111111111111111111111", "positions_angstrom": [[2.307, 4.174, 13.658], [3.782, 3.834, 10.842], [3.714, 7.793, 11.775], [3.596, 3.694, 6.608], [5.059, 10.08, 8.428], [10.32, 6.517, 12.111], [1.121, 9.281, 12.574], [1.437, 9.703, 14.141], [4.23, 1.904, 12.643], [5.2, 0.854, 13.36], [6.963, 6.134, 8.195], [6.933, 4.547, 8.486], [9.135, 10.319, 11.045], [4.485, 0.013, 5.217], [7.117, 7.005, 12.175], [4.47, 0.942, 7.732], [1.981, 3.011, 12.518], [0.477, 1.61, 7.875], [4.698, 9.013, 7.28], [1.615, 8.083, 7.067], [5.654, 6.156, 14.142], [0.035, 5.938, 9.211], [4.222, 6.594, 6.561], [2.562, 6.0, 10.234], [0.516, 5.168, 11.504], [10.227, 4.294, 7.217], [6.672, 10.283, 8.594], [3.888, 9.353, 11.397], [4.981, 0.738, 14.922], [5.058, 1.201, 6.214], [9.888, 6.351, 16.101], [3.952, 9.093, 5.816], [9.961, 10.427, 9.676], [4.401, 7.62, 5.28], [2.312, 8.982, 5.857], [0.42, 6.954, 6.994], [4.942, 9.975, 12.492], [8.428, 6.353, 7.493], [4.215, 2.954, 9.525], [5.656, 6.439, 7.303], [10.195, 9.931, 12.213], [4.059, 3.789, 8.155], [3.193, 2.499, 11.601], [3.257, 1.704, 10.132], [7.2, 3.244, 9.354], [4.502, 2.638, 5.764], [7.608, 0.792, 7.695], [0.862, 3.185, 7.692], [8.03, 2.126, 8.567], [7.826, 7.618, 10.85], [5.779, 2.556, 9.738], [1.186, 5.153, 10.013], [9.959, 5.845, 7.733], [2.048, 3.235, 6.592], [7.904, 9.243, 10.981], [10.395, 0.1, 8.129], [7.049, 7.088, 9.526], [1.39, 3.783, 9.118], [3.802, 5.15, 5.959], [4.411, 9.633, 9.865], [2.35, 9.898, 11.686], [8.996, 0.065, 7.266], [0.955, 7.664, 12.479], [6.127, 5.779, 12.67], [0.916, 9.347, 7.868], [3.533, 6.177, 11.537], [8.069, 3.631, 10.656], [8.528, 1.258, 11.423], [6.688, 1.162, 6.379], [5.091, 5.777, 11.43], [2.917, 7.122, 7.475], [6.72, 4.238, 12.67], [3.732, 7.612, 22.407], [7.437, 6.45, 19.909], [3.262, 3.648, 18.882], [6.779, 0.203, 25.783], [4.587, 0.618, 16.901], [8.611, 2.643, 18.642], [8.709, 5.979, 24.142], [9.158, 2.315, 21.138], [3.27, 3.674, 14.859], [9.973, 3.939, 23.401], [3.993, 10.429, 21.845], [8.448, 8.176, 20.151], [8.302, 4.575, 19.617], [2.4, 9.352, 19.349], [2.88, 7.51, 20.604], [4.983, 2.668, 19.529], [0.181, 2.343, 22.39], [5.307, 5.779, 24.652], [1.863, 5.293, 17.251], [5.645, 2.122, 22.8], [8.477, 9.483, 15.421], [3.62, 9.37, 24.61], [5.461, 9.884, 20.658], [10.308, 5.838, 22.788], [7.646, 7.557, 23.436], [1.406, 3.584, 21.129], [0.013, 0.611, 19.042], [6.476, 1.473, 20.71], [6.692, 4.78, 25.626], [6.938, 7.44, 16.097], [0.412, 7.48, 23.906], [5.539, 9.822, 24.592], [5.696, 6.32, 20.971], [6.297, 5.986, 22.842], [7.453, 2.646, 23.693], [3.801, 5.529, 20.971], [9.466, 5.118, 21.087], [9.202, 7.54, 22.007], [2.031, 2.442, 23.527], [6.698, 8.273, 21.655], [2.784, 0.514, 23.355], [6.105, 7.85, 24.762], [7.276, 9.695, 19.533], [0.287, 6.804, 17.776], [4.206, 2.679, 21.411], [6.425, 0.235, 22.975], [4.665, 4.066, 23.629], [10.391, 8.337, 19.342], [3.553, 6.51, 25.154], [3.001, 4.085, 22.464], [9.388, 9.954, 21.05], [3.413, 4.085, 16.804], [8.588, 9.236, 24.054], [9.932, 0.771, 23.498], [1.62, 6.358, 19.53], [8.944, 2.366, 25.732], [3.432, 9.219, 15.957], [1.88, 5.605, 23.12], [4.5, 1.256, 24.179], [1.397, 4.379, 19.277], [0.818, 2.799, 17.978], [8.221, 0.895, 24.613], [1.01, 8.601, 16.857], [10.245, 9.236, 22.91], [8.346, 4.022, 24.827], [9.994, 5.123, 18.569], [1.281, 0.604, 21.464], [7.251, 5.157, 17.666], [2.503, 7.638, 23.91], [1.498, 9.569, 23.658], [8.368, 0.993, 19.937], [9.628, 4.854, 14.908], [3.881, 7.295, 14.769], [7.801, 9.331, 17.0], [9.374, 7.204, 10.987], [6.247, 4.206, 20.106], [0.874, 9.868, 20.087], [0.952, 4.557, 14.364], [8.038, 7.83, 14.073], [9.42, 6.15, 13.369], [9.918, 1.922, 17.314], [8.471, 0.452, 17.641], [8.596, 7.984, 17.938], [6.532, 5.726, 16.161], [4.912, 2.586, 17.315], [4.76, 0.596, 19.035], [2.95, 5.509, 12.919], [6.694, 1.523, 13.154], [2.578, 0.871, 16.803], [4.731, 5.528, 16.595], [9.444, 3.05, 16.061], [6.045, 9.693, 17.008], [7.557, 4.717, 15.094], [7.811, 2.762, 12.334], [0.201, 0.653, 16.247], [9.12, 3.166, 13.362], [4.759, 7.988, 19.968], [1.236, 8.461, 21.448], [1.784, 9.912, 15.957]]}, "structure_after_r2SCAN": {"cell_angstrom": [10.5, 10.5, 31.0], "elements": "Si O O Si Si Si Si O O Si Si O Si O O O O O O Si O O Si O O O O Si O Si O Si O O O O O O Si O O O Si O Si O Si Si O Si O Si Si O O Si O O O O O O O Si O Si O O O O O O O O O O Hf O O O O O O Hf Hf O Hf Hf Hf Hf O Hf O O Hf Hf Hf O O O O O O Hf Hf O O O O O O O Hf O O Hf O O O O O Hf O Hf O O O O O O O Hf O Hf O Hf Hf O O O Hf O Hf Hf Na W O O W O Na O W O O W O O O O O O O O O W O O O O W", "tags": "111001111100101010001101100110101000101010111000011100101001101101110101111211211211111112111211211121221121112122111221211122121221121121112211111111111111111111111111111", "positions_angstrom": [[2.253, 4.131, 13.643], [3.794, 3.816, 10.847], [3.68, 7.78, 11.754], [3.596, 3.694, 6.608], [5.059, 10.08, 8.428], [10.277, 6.486, 12.123], [1.089, 9.256, 12.566], [1.403, 9.671, 14.123], [4.176, 1.871, 12.635], [5.142, 0.827, 13.374], [6.963, 6.134, 8.195], [6.933, 4.547, 8.486], [9.108, 10.308, 11.035], [4.485, 0.013, 5.217], [7.074, 6.989, 12.171], [4.47, 0.942, 7.732], [1.935, 2.992, 12.472], [0.477, 1.61, 7.875], [4.698, 9.013, 7.28], [1.615, 8.083, 7.067], [5.593, 6.136, 14.129], [0.032, 5.939, 9.207], [4.222, 6.594, 6.561], [2.538, 5.976, 10.242], [0.474, 5.142, 11.498], [10.227, 4.294, 7.217], [6.672, 10.283, 8.594], [3.858, 9.338, 11.387], [4.9, 0.691, 14.926], [5.058, 1.201, 6.214], [9.841, 6.309, 16.09], [3.952, 9.093, 5.816], [9.945, 10.428, 9.668], [4.401, 7.62, 5.28], [2.312, 8.982, 5.857], [0.42, 6.954, 6.994], [4.91, 9.963, 12.475], [8.428, 6.353, 7.493], [4.212, 2.946, 9.525], [5.656, 6.439, 7.303], [10.172, 9.92, 12.193], [4.059, 3.789, 8.155], [3.166, 2.483, 11.583], [3.236, 1.705, 10.103], [7.197, 3.242, 9.356], [4.502, 2.638, 5.764], [7.608, 0.792, 7.695], [0.862, 3.185, 7.692], [8.03, 2.126, 8.567], [7.798, 7.599, 10.858], [5.776, 2.547, 9.73], [1.161, 5.141, 10.023], [9.959, 5.845, 7.733], [2.048, 3.235, 6.592], [7.89, 9.222, 10.955], [10.395, 0.1, 8.129], [7.026, 7.081, 9.521], [1.39, 3.783, 9.118], [3.802, 5.15, 5.959], [4.396, 9.626, 9.854], [2.314, 9.87, 11.664], [8.996, 0.065, 7.266], [0.914, 7.639, 12.466], [6.085, 5.761, 12.667], [0.916, 9.347, 7.868], [3.499, 6.166, 11.551], [8.051, 3.624, 10.664], [8.47, 1.235, 11.404], [6.688, 1.162, 6.379], [5.054, 5.77, 11.424], [2.917, 7.122, 7.475], [6.676, 4.219, 12.657], [3.674, 7.504, 22.402], [7.379, 6.358, 19.924], [3.178, 3.581, 18.881], [6.709, 0.111, 25.776], [4.51, 0.54, 16.929], [8.552, 2.568, 18.637], [8.639, 5.887, 24.136], [9.087, 2.228, 21.132], [3.193, 3.605, 14.846], [9.903, 3.847, 23.394], [3.924, 10.318, 21.842], [8.387, 8.088, 20.147], [8.238, 4.495, 19.628], [2.336, 9.272, 19.348], [2.817, 7.419, 20.602], [4.895, 2.581, 19.54], [0.112, 2.259, 22.401], [5.237, 5.688, 24.645], [1.788, 5.218, 17.225], [5.575, 2.045, 22.802], [8.383, 9.413, 15.422], [3.55, 9.279, 24.604], [5.419, 9.793, 20.686], [10.241, 5.75, 22.798], [7.576, 7.466, 23.43], [1.341, 3.486, 21.126], [-0.053, 0.529, 19.025], [6.404, 1.384, 20.714], [6.621, 4.689, 25.62], [6.841, 7.379, 16.143], [0.341, 7.388, 23.9], [5.469, 9.73, 24.585], [5.62, 6.24, 20.972], [6.232, 5.893, 22.83], [7.383, 2.554, 23.686], [3.731, 5.433, 20.969], [9.439, 5.019, 21.067], [9.133, 7.448, 22.003], [1.961, 2.35, 23.52], [6.627, 8.187, 21.646], [2.713, 0.422, 23.348], [6.035, 7.758, 24.756], [7.215, 9.608, 19.518], [0.234, 6.733, 17.784], [4.123, 2.579, 21.41], [6.354, 0.143, 22.968], [4.595, 3.974, 23.622], [10.332, 8.25, 19.335], [3.483, 6.419, 25.148], [2.934, 3.996, 22.464], [9.329, 9.862, 21.039], [3.326, 3.998, 16.808], [8.518, 9.145, 24.047], [9.862, 0.679, 23.491], [1.572, 6.269, 19.507], [8.874, 2.274, 25.725], [3.363, 9.159, 15.973], [1.81, 5.513, 23.113], [4.43, 1.165, 24.172], [1.317, 4.293, 19.296], [0.746, 2.731, 17.972], [8.151, 0.803, 24.606], [0.948, 8.539, 16.837], [10.177, 9.146, 22.915], [8.275, 3.93, 24.821], [9.91, 5.073, 18.556], [1.218, 0.519, 21.45], [7.164, 5.072, 17.666], [2.433, 7.546, 23.903], [1.428, 9.477, 23.652], [8.299, 0.916, 19.935], [9.58, 4.812, 14.925], [3.746, 7.121, 14.888], [7.724, 9.262, 17.007], [9.335, 7.159, 10.984], [6.18, 4.103, 20.113], [0.807, 9.787, 20.08], [0.888, 4.519, 14.322], [7.967, 7.748, 14.113], [9.37, 6.107, 13.37], [9.846, 1.853, 17.309], [8.391, 0.393, 17.634], [8.524, 7.911, 17.937], [6.458, 5.66, 16.171], [4.825, 2.509, 17.311], [4.692, 0.523, 19.038], [2.911, 5.477, 12.92], [6.634, 1.511, 13.172], [2.504, 0.812, 16.827], [4.644, 5.44, 16.562], [9.385, 2.994, 16.056], [5.968, 9.627, 17.015], [7.512, 4.706, 15.075], [7.752, 2.731, 12.332], [0.132, 0.586, 16.228], [9.07, 3.109, 13.358], [4.688, 7.904, 19.967], [1.173, 8.372, 21.433], [1.717, 9.865, 15.957]]}, "run_times": ["melt and quench of 2 cells with the learned potential PET-MAD, 64 runs (171 atoms): 2,325 to 6,696 s each on 4 vCPUs (AMD EPYC, Intel Xeon).", "r²SCAN relaxation, 127 runs (171 atoms): 141 to 1,203 s each on 16 vCPUs (AMD EPYC, Intel Xeon).", "HSE06 single point, 4 runs (171 atoms): 728 to 1,085 s each on 16 vCPUs (AMD EPYC, Intel Xeon)."]}